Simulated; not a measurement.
{"step": "SiF2N(CH3)2* → N(CH3)2* + SiF2*", "face": "Mo₅Si₃(110)", "about": "Part of a network of reactions for the thermal atomic layer deposition of Mo5Si3 on itself. The slab was cut from the crystal at rev-vdW-DF2's lattice (a = 9.661, c = 4.905 Å), and is 6.8 Å thick, with its lowest 39% of atoms held and Si outermost. In rev-vdW-DF2 it had the lowest surface energy of 18 endings of 3 low-index faces that aren't polar, each in its smallest cell, at chemical potentials midway between those of the film's equilibria with its two neighbouring solids. In rev-vdW-DF2's tests of this slab with Cl, CO and an adatom, a finer k-mesh than the energies' moved an energy of adsorption by up to 0.01 eV (0.7%), a wider cell (where the site was the same) by 0.010 eV (0.5%), and more held layers by 0.11 eV (5.8%), where the percentages are of those energies' mean size.", "method": "Plane-wave PAW DFT in our DFT code. rev-vdW-DF2 made the structures and vibrations, from starts that learned potentials proposed, and r²SCAN+rVV10, optB88-vdW and RPBE are single points on those structures. optB88-vdW is close kin to rev-vdW-DF2, so their agreement shows little, and RPBE has no dispersion, so it binds large fragments too weakly. A star marks what is adsorbed. Each fragment is alone in its cell on a clean face, where a film that grows is crowded and rough. Energies are electronic, with no zero-point energy unless they say so. The slab is Mo30Si24, with its lowest 21 atoms held, in a cell of 1.01 nm² by 25 Å, with a dipole correction. Its k-mesh is 2×2 shifted for structures and 3×3 for energies, which are extrapolated from a Gaussian smearing of 0.2 eV. Each energy had a search for lower electronic states. rev-vdW-DF2's also tested for a magnet, and the other methods have spin only where it found one. Wavenumbers are with the slab held still, so by the reduced mass the stretch of a bond to one of its atoms is too low, by up to about half where that atom is much the lighter. Reactants and products are each at their lowest found, and apart, from runs that aren't among those timed here. Atoms count as bonded within 1.22 times the sum of their covalent radii plus 0.1 Å, and hollows of different stacking aren't told apart.", "search": "The learned potential PET-MAD began 18 scans and 40 guesses with the bonds half made, and refined the lowest, which it also tried at 24 other places. Another learned potential climbed from 32 copies of the lowest tops. DFT tried 3 of the lowest paths, and a lower one may exist. Moves between sites and conformers are taken to be faster than the step. One calculator jumped between all these structures, which is the likely cause of any warning on its trajectory's energy.", "known_errors": ["Against 15 barriers of small molecules on Ru, Rh, Ir and NiAl, derived from measurements (three are those of functionals that match molecular beams, one of them RPBE), the mean absolute error was 0.41 eV (46% of the mean size) in rev-vdW-DF2, 0.50 (55%) in r²SCAN+rVV10, 0.35 (39%) in optB88-vdW and 0.16 (18%) in RPBE. On average rev-vdW-DF2 put the 7 from the gas 0.56 eV (77%) too low, the 5 splittings on the surface 0.29 eV (31%) too low and the 3 recombinations 0.28 eV (22%) too high. In rev-vdW-DF2, 29 differences between them of over 0.2 eV (0.87 on average) were 58% off, and 86% had the right sign. So rev-vdW-DF2 missed our pass mark (0.2 eV and 25%, with differences under 50% off and 85% right in sign). RPBE met it. Trends between faces are barely tested. No measured case had a halogen, a precursor or a large ligand, or was on Mo or a silicide.", "A random 162 steps were searched again on PET-MAD alone, about three times as hard and from another seed. In rev-vdW-DF2 its top was over 0.1 eV lower (about 14% of a typical barrier) in 24, and that much higher in 11. Only 10 of the lower ones were converged saddles that lead to the products, and those were at most 0.5 eV lower.", "As a test of the program alone, VASP made r²SCAN+rVV10 single points on the same structures for 1099 steps of smaller fragments without spin. Its barriers differed from our DFT code's by a mean 0.004 eV (0.6% of their mean size), and by at most 0.03."], "outcome": "The top is a saddle that was converged on DFT's forces, with a negative curvature along its mode. DFT relaxations from its two sides gave the structures before and after it. Those could stop at 0.05 eV/Å, so either may be a shelf and no true minimum.", "top_above_the_reactants_eV": {"rev-vdW-DF2": 0.76, "r²SCAN+rVV10": 0.87, "optB88-vdW": 0.8, "RPBE": 0.52, "range": "0.35 eV, 47% of their mean size (0.11 eV without RPBE)"}, "reaction_energy_eV": {"rev-vdW-DF2": -0.24, "r²SCAN+rVV10": -0.16, "optB88-vdW": -0.21, "RPBE": -0.28, "range": "0.12 eV, 54% of their mean size (0.08 eV without RPBE)", "signs": "agree"}, "rates": {"about": "By transition-state theory, at kT/h over the highest in free energy of the top and the two sides, with no tunnelling, diffusion or count of equivalent paths. Where two fragments meet, a constant is per site, and is to be multiplied by both coverages. The adsorbate's atoms vibrate harmonically on a rigid slab, with imaginary modes and those under 50 cm⁻¹ raised to that, which understates the entropy of what is loosely bound.", "°C": [200, 300, 400], "forward": {"rev-vdW-DF2_zero_point_change_to_the_top_eV": -0.07, "rev-vdW-DF2_prefactor_over_the_top_at_300_°C_per_s": "6.4e+13", "log10_rate_constant_per_s": {"rev-vdW-DF2": [6.3, 7.7, 8.7], "r²SCAN+rVV10": [5.2, 6.8, 7.9], "optB88-vdW": [6.0, 7.4, 8.4], "RPBE": [9.0, 9.9, 10.5], "range": [3.8, 3.1, 2.6], "range_without_RPBE": [1.1, 0.9, 0.8]}}, "backward": {"rev-vdW-DF2_zero_point_change_to_the_top_eV": -0.02, "rev-vdW-DF2_prefactor_over_the_top_at_300_°C_per_s": "1.3e+13", "log10_rate_constant_per_s": {"rev-vdW-DF2": [2.6, 4.5, 5.8], "r²SCAN+rVV10": [2.3, 4.2, 5.6], "optB88-vdW": [2.5, 4.4, 5.7], "RPBE": [4.7, 6.2, 7.3], "range": [2.4, 2.0, 1.7], "range_without_RPBE": [0.3, 0.3, 0.2]}}}, "in_rev-vdW-DF2": {"apart": {"SiF2N(CH3)2*": "N to 1 Mo; Si to 2 Mo", "N(CH3)2*": "N to 2 Mo", "SiF2*": "Si to 2 Mo"}, "along_the_path": {"before": {"eV_against_the_top_on_the_structures_mesh": -0.64, "parting_N5–Si10_Å": 1.94, "bonded": "N to 1 Si; Si to 1 Mo and 1 Si"}, "top": {"eV_against_the_top_on_the_structures_mesh": 0.0, "parting_N5–Si10_Å": 2.89, "bonded": "N to 1 Si; Si to 2 Mo"}, "after": {"eV_against_the_top_on_the_structures_mesh": -0.48, "parting_N5–Si10_Å": 4.07, "bonded": "N to 1 Si; Si to 2 Mo"}}, "at_the_top": {"bonds_to_the_slab_Å": {"N5–Si(s)": [1.81], "Si10–Mo(s)": [2.39, 2.97]}, "own_bonds_Å": {"C1–N5": 1.46, "N5–C6": 1.47, "Si10–F11": 1.61, "Si10–F12": 1.61}, "bader_charge_e": -0.77, "bader_charges_e": {"C1": 0.31, "N5": -1.37, "C6": 0.32, "Si10": 1.63, "F11": -0.86, "F12": -0.86}, "work_function_eV": {"clean": 4.92, "with_it": 4.61}, "d_band_centre_of_the_bonded_atoms_when_clean_eV": -0.32, "largest_move_of_a_slab_atom_Å": 0.18, "wavenumbers_cm-1": "137i 35 53 79 112 131 163 174 193 200 257 266 308 317 373 521 812 838 907 1029 1063 1108 1122 1208 1384 1408 1413 1427 1431 1447 2852 2870 2940 2953 2981 3011", "structure_Å": "C1 0.00 0.00 2.68; H2 -0.17 -0.96 2.17; H3 -0.42 -0.08 3.69; H4 1.09 0.17 2.77; N5 -0.68 1.09 1.97; C6 -0.58 2.33 2.73; H7 0.46 2.70 2.80; H8 -1.19 3.12 2.27; H9 -0.96 2.16 3.75; Si10 -3.23 -0.10 1.31; F11 -2.66 -1.32 2.19; F12 -4.09 0.70 2.41; Si(s) -0.49 1.21 0.17; Mo(s) -2.78 0.61 -0.93; Mo(s) -4.63 -1.41 -0.95"}}, "run_times": ["a search for a fragment's poses with the learned potential PET-MAD (66 atoms): 785 s on 16 vCPUs (Intel Xeon).", "a search for a step's saddles with the learned potential PET-MAD (66 atoms): 700 s on 16 vCPUs (AMD EPYC).", "rev-vdW-DF2 search for a saddle and its ends in our DFT code, with the learned potential PET-MAD choosing the steps, 2 runs (66 atoms): 368 to 640 s each on 16 vCPUs (AMD EPYC, Intel Xeon).", "rev-vdW-DF2 relaxation of a slab in our DFT code (54 atoms): 20 s on 16 vCPUs (AMD EPYC).", "rev-vdW-DF2 single point on a slab in our DFT code, with a search for lower electronic states, 3 runs (54 to 66 atoms): 17 to 185 s each on 16 vCPUs (AMD EPYC, Intel Xeon).", "r²SCAN+rVV10 single point on a slab in our DFT code, with a search for lower electronic states, 2 runs (54 to 66 atoms): 51 to 249 s each on 16 vCPUs (AMD EPYC, Intel Xeon).", "optB88-vdW single point on a slab in our DFT code, with a search for lower electronic states, 2 runs (54 to 66 atoms): 41 to 88 s each on 16 vCPUs (Intel Xeon).", "RPBE single point on a slab in our DFT code, with a search for lower electronic states, 2 runs (54 to 66 atoms): 41 to 63 s each on 16 vCPUs (Intel Xeon).", "searches for saddles and their ends with a learned potential, and not DFT (66 atoms): 29 s on one shared H100.", "rev-vdW-DF2 force constants of an adsorbate by finite differences in our DFT code, 2 runs (66 atoms): 359 to 438 s each on 16 vCPUs (AMD EPYC)."]}